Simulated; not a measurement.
{"formula": "(C4H10O2N)Cl·H2O", "space_group": "P1", "property": "relaxed structure and formation energy", "method": {"name": "r²SCAN+rVV10", "program": "dft", "known_error": "On molecular and organic crystals with hydrogen in our tests, none with a Hubbard U, it put 14 formation energies 0.1 eV per atom below their measured enthalpies, and made volumes 5% too small, on average. Its competing phases and elements may have used any of our builds. Put on one zero, their energies agreed within 0.13 meV per atom in nine of ten, but about one magnetic run in fifty ended in another state."}, "notes": ["The hull is built from a list of measured and predicted phases of these elements, in the same method. Most of those were relaxed by a learned potential and then loosely by DFT, which in a few left the potential's cell as it was.", "The formation energy leaves out zero-point energy, which matters with so much hydrogen, and in our tests those of compounds rich in N–H bonds lay 0.06 to 0.19 eV per atom below their measured enthalpies.", "The cohesive energy is relative to free atoms, and not to free molecules.", "An organic compound can lie far above the hull and still keep, since its bonds change only over high barriers.", "A label such as C1 counts that element's sites, in the structure's order.", "The formation energy is relative to graphite, H₂ molecules, O₂ molecules, N₂ molecules and Cl₂ molecules.", "Our list of phases has no other structure of this formula, so none was compared.", "In a crystal of molecules, the gap in r²SCAN+rVV10 was typically 35 to 45% narrower than by G₀W₀ in our tests."], "structure": {"cell": {"a": 4.874, "b": 5.87, "c": 6.591, "alpha": 104.25, "beta": 92.43, "gamma": 95.29}, "sites": [["C", "1a", 0, 0, 0], ["C", "1a", 0.0424, 0.8897, 0.7714], ["C", "1a", 0.2434, 0.9758, 0.1403], ["C", "1a", 0.4457, 0.7383, 0.3303], ["H", "1a", 0.0592, 0.7019, 0.7487], ["H", "1a", 0.1346, 0.3302, 0.5545], ["H", "1a", 0.154, 0.3374, 0.9861], ["H", "1a", 0.2301, 0.9736, 0.7248], ["H", "1a", 0.3689, 0.6057, 0.409], ["H", "1a", 0.5236, 0.9034, 0.4422], ["H", "1a", 0.6062, 0.6734, 0.2276], ["H", "1a", 0.8139, 0.3292, 0.5386], ["H", "1a", 0.8077, 0.2918, 0.9542], ["H", "1a", 0.8106, 0.9222, 0.0483], ["H", "1a", 0.8668, 0.9117, 0.6725], ["H", "1a", 0.9667, 0.3257, 0.1957], ["O", "1a", 0.2124, 0.7777, 0.2042], ["O", "1a", 0.4444, 0.1206, 0.1841], ["O", "1a", 0.9726, 0.2942, 0.4554], ["N", "1a", 0.9802, 0.258, 0.0355], ["Cl", "1a", 0.5035, 0.4241, 0.7776]], "relaxed_in": "r²SCAN+rVV10", "before_relaxation": {"source": "a measured one from the Crystallography Open Database", "space_group": "P1", "cell": {"a": 4.946, "b": 6.013, "c": 6.685, "alpha": 101.83, "beta": 93.53, "gamma": 92.11}, "sites": [["C", "1a", 0, 0, 0], ["C", "1a", 0.0234, 0.8847, 0.7769], ["C", "1a", 0.2445, 0.9623, 0.1344], ["C", "1a", 0.4523, 0.7075, 0.3126], ["H", "1a", 0.0256, 0.7288, 0.7684], ["H", "1a", 0.1096, 0.3358, 0.5188], ["H", "1a", 0.1416, 0.3002, 0.9747], ["H", "1a", 0.1886, 0.9448, 0.7348], ["H", "1a", 0.3896, 0.5738, 0.3678], ["H", "1a", 0.5136, 0.8158, 0.4098], ["H", "1a", 0.6036, 0.6808, 0.2328], ["H", "1a", 0.8276, 0.3338, 0.5008], ["H", "1a", 0.8376, 0.2829, 0.9502], ["H", "1a", 0.8446, 0.951, 0.0444], ["H", "1a", 0.8656, 0.9078, 0.6988], ["H", "1a", 0.9786, 0.3118, 0.1561], ["O", "1a", 0.2201, 0.7624, 0.1908], ["O", "1a", 0.4369, 0.0959, 0.1808], ["O", "1a", 0.963, 0.3197, 0.4391], ["N", "1a", 0.9854, 0.2508, 0.0207], ["Cl", "1a", 0.4878, 0.3907, 0.7601]]}}, "values": {"formation_energy_eV_per_atom": -0.567, "energy_above_hull_meV_per_atom": 123, "cohesive_energy_eV_per_atom": 4.07, "band_gap_eV": 5.48, "gap_is_direct": false, "least_direct_gap_eV": 5.51, "density_g_per_cm3": 1.44, "volume_Å3_per_atom": 8.65, "magnetic_order": "none", "dimensions_of_bonding": 0, "is_polar": true, "nearest_neighbours_Å": {"H–O": 0.98, "H–N": 1.03, "C–H": 1.08, "C–O": 1.21, "H–Cl": 2.16}, "neighbours": {"C1": "1 H at 1.09 Å, 1 N at 1.49 Å and 2 C at 1.51 and 1.52 Å", "C2": "3 H at 1.09 Å and 1 C at 1.52 Å", "C3": "2 O at 1.21 and 1.33 Å (125° apart) and 1 C at 1.51 Å", "C4": "3 H (1 at 1.08 and 2 at 1.09 Å) and 1 O at 1.45 Å", "H1, H4, H5, H6, H7, H10 and H11": "1 C at 1.08 to 1.09 Å", "H2 and H8": "1 O at 0.98 Å, facing 1 Cl at 2.21 to 2.24 Å (O–H···Cl 170 to 178°)", "H3": "1 N at 1.03 Å, facing 1 Cl at 2.33 Å (N–H···Cl 162°)", "H9": "1 N at 1.04 Å, facing 1 Cl at 2.16 Å (N–H···Cl 168°)", "H12": "1 N at 1.04 Å, facing 1 O at 1.77 Å (N–H···O 152°)", "O1": "2 C at 1.33 and 1.45 Å (115° apart)", "O2": "1 C at 1.21 Å", "O3": "2 H at 0.98 Å (106° apart)", "N": "3 H (1 at 1.03 and 2 at 1.04 Å) and 1 C at 1.49 Å", "Cl": "3 H (1 at 2.16, 1 at 2.21 and 1 at 2.24 Å)"}, "lowest_mixture_of_other_formulas": [{"formula": "H2O", "space_group": "R-3", "share_of_atoms": 0.429, "formation_energy_eV_per_atom": -1.067, "structure_is_from": "the Materials Project"}, {"formula": "NH4Cl", "space_group": "P-43m", "share_of_atoms": 0.286, "formation_energy_eV_per_atom": -0.706, "structure_is_from": "the Materials Project"}, {"formula": "C", "share_of_atoms": 0.167}, {"formula": "CH4", "space_group": "I-43m", "share_of_atoms": 0.119, "formation_energy_eV_per_atom": -0.258, "structure_is_from": "the Materials Project"}], "energy_above_that_mixture_meV_per_atom": 123}, "measured": ["The calculation began from the structure of COD 2229364 (Lutz and Schouten, Acta Crystallographica E, 2011, doi:10.1107/S160053681100420X).", "Measured: volume 9.24 Å³/atom (110 K, diffraction)."], "notes_on_the_results": {"notes": ["DFT reaches this structure both by itself and after a learned potential has taken the relaxation's first steps. No distortion of lower symmetry was looked for, except any that an order of spins or orbitals brings, so the crystal may be unstable against one.", "Its volume ends 6% smaller than in the measured structure from which it began. The calculation leaves out thermal and zero-point expansion.", "The strongest bonds, judged by their lengths, form separate C₄H₁₀O₂N and H₂O groups and single Cl atoms, and the shortest contact between those is H–O at 1.77 Å. Between atoms other than H it is O–N at 2.73 Å.", "No moments survive from a start with parallel spins.", "The band gap is indirect, from the zone-boundary point k = (0, 0, 0.5) to a point near k = (−0.42, 0.35, 0.01). The least direct gap lies at the zone-boundary point k = (0.5, −0.5, 0). Here k is in the reciprocal axes of the conventional cell."]}, "run_times": {"relaxation_and_ground_state": ["The learned potential PET-MAD, first guess at the structure, which DFT may not use (21 atoms): 20 s on 4 vCPUs (AMD EPYC).", "r²SCAN+rVV10 single point, 2 runs (21 atoms, 48 k-points, spin-polarised): 8 to 9 s each on 16 vCPUs (AMD EPYC).", "r²SCAN+rVV10 relaxation, 5 runs (21 atoms): from 7 s (60 k-points, 2 steps) to 18 s (48 k-points, 13 steps) on 16 vCPUs, summing to 73 s.", "r²SCAN+rVV10 single point with band energies, 2 runs (21 atoms, 60 k-points): 8 s (bands at 60 k-points) and 11 s (bands at 200 k-points) on 16 vCPUs (AMD EPYC).", "Together these used 30 vCPU-minutes."]}}